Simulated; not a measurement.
{"formula": "In3Ga2Bi2", "space_group": "C2/m", "property": "orbital make-up of the electronic states", "method": {"name": "r²SCAN+rVV10, with Löwdin's projections of the states", "program": "our DFT code", "known_error": "In our tests on 61 crystals, our DFT code and VASP agreed within 0.05 eV on a centre and 1 point on a share nine times in ten, but another choice of orbitals often changes a share by 10 to 60% of itself, and typically moves a centre by 0.1 eV, or by 0.3 for an early metal's d and 0.7 for a metal's p."}, "notes": ["Our DFT code projects the states on free atoms' orbitals, made orthogonal by Löwdin's method, and our own script averages over energy, so counts and shares are approximate.", "A shell's centre is the mean energy of the middle 80% of its filled states, over all its element's atoms, and its marks are the means around their 10% and 90% points. Its count includes its share of the bonds, so a formally empty shell has one too.", "Energies are from the Fermi level, and states are counted down to −17 eV. A shell may have gaps between its marks, so its centre is a mean and needn't be a level. Weight in a distant band can pull a mark far out, and the centre too.", "Densities of states are of both spins, and are converged to about 5%, except beside narrow peaks and in dips. Those at the Fermi level are averaged over about 0.1 eV, so beside a steep edge they take in its tail.", "The rest of the states lies in shells that aren't named, such as most elements' outer s, or in no orbital, as between the atoms.", "These states are calculated without spin–orbit coupling, which would split Bi 6p and In 5p."], "values": {"filled_shells": {"In 5s": {"electrons_per_atom": 1.4, "centre_eV": -4.71, "lower_mark_eV": -8.2, "upper_mark_eV": -1.1}, "In 5p": {"electrons_per_atom": 1.5, "centre_eV": null, "lower_mark_eV": null, "upper_mark_eV": -0.7}, "Ga 4s": {"electrons_per_atom": 1.2, "centre_eV": -6.14, "lower_mark_eV": -9.3, "upper_mark_eV": -1.9}, "Ga 4p": {"electrons_per_atom": 2.0, "centre_eV": -3.57, "lower_mark_eV": null, "upper_mark_eV": -0.7}, "Bi 6s": {"electrons_per_atom": 1.7, "centre_eV": -10.78, "lower_mark_eV": -11.9, "upper_mark_eV": -5.1}, "Bi 6p": {"electrons_per_atom": 3.2, "centre_eV": -2.71, "lower_mark_eV": -6.4, "upper_mark_eV": -0.7}}, "states_at_the_fermi_level_per_eV_per_atom": 0.41, "mean_states_per_eV_per_atom_in_ranges_from_the_fermi_level": {"−1.5 to 0 eV": 0.46, "−0.3 to 0 eV": 0.39, "0 to 0.3 eV": 0.41, "0 to 1.5 eV": 0.42}, "shares_at_the_fermi_level_percent": {"Bi 6p": 27, "In 5p": 27, "Ga 4p": 19, "In 5s": 14, "Ga 4s": 6, "Bi 6s": 4, "the rest": 2}, "states_at_the_fermi_level_per_eV_per_atom_of_its_element": {"In 5s": 0.14, "In 5p": 0.26, "Ga 4s": 0.093, "Ga 4p": 0.28, "Bi 6s": 0.051, "Bi 6p": 0.39}}, "structure": {"cell": {"a": 17.826, "b": 4.349, "c": 5.075, "beta": 102.4}, "sites": [["In", "2a", 0, 0, 0], ["In", "4i", 0.3208, 0, 0.8602], ["Ga", "4i", 0.4451, 0, 0.6184], ["Bi", "4i", 0.147, 0, 0.6826]], "relaxed_in": "r²SCAN+rVV10", "starting_structure": "a calculated one from the Alexandria database"}, "ground_state": {"method": "r²SCAN+rVV10", "program": "our DFT code", "energy_above_hull_meV_per_atom": 86, "magnetic_order": "none"}, "notes_on_the_results": {"notes": ["Part of In 5p lies far down, among the s bands, which pull its lower mark down to −10.5 eV, and can pull its centre too, which comes out at −3.70 eV, so neither is given as a value.", "Part of Ga 4p lies far down, among the s bands, which pull its lower mark down to −9.2 eV, so that isn't given as a value.", "Within 1.5 eV of the Fermi level the density of states, per eV and atom and averaged over about 0.1 eV, is highest (0.55) at −1.35 eV. Within 1.5 eV of the Fermi level it is lowest (0.37) at −0.35 eV."]}, "run_times": {"this_property": ["Our DFT code, r²SCAN+rVV10 single point with density of states (7 atoms, 567 k-points, 3,328-point k-mesh for the density of states): 67 s on 16 vCPUs (AMD EPYC)."]}}